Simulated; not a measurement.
{"material": "amorphous AlN on InAs", "family": "amorphous insulators on silicon, germanium and other cubic channels", "design": {"channel": "InAs", "host": "Al", "guest": "Al", "share": 0.4, "nitrogen": 1}, "what": "one periodic stack of amorphous AlN and InAs(001), with two interfaces", "formula": "Al109In48As40N117", "method": "A stack is periodic, with two abrupt interfaces on InAs(001), and has no native oxide, interlayer, hydrogen or fixed charge. Both of the channel's faces end in In. The insulator has just enough extra anions to take the electrons of the faces' cut bonds. The insulator was melted and quenched between the faces by the learned potential PET-MAD, with every mass set to 25 u, under restraints that keep the channel whole, its back bonds free of anions, the anions apart and the film unpolarised. Then r²SCAN relaxed it for up to about eight steps at one k-point, with the channel's inner planes held, and lined up the two sides by the potentials at their atoms. The insulator's edges are medians over 6 cells of the glass alone, which PET-MAD quenched and r²SCAN relaxed. They are from PBE0 with 1/ε∞ of exact exchange, in one snapshot of PET-MAD's zero-point and 300 K vibrations. The channel's edges are HSE06's at r²SCAN's lattice, with the valence edge raised as spin–orbit coupling raises r²SCAN's. The code is our DFT code, but for the channel's lattice and spin–orbit shift and the glass's ε∞, which are VASP's.", "check_against_measurements": {"summary": "This method failed its check, against internal photoemission from one group on 12 channels and photoemission from seven groups on silicon. Between channels, a change in the insulator's conduction edge over the channel's valence edge was 0.68 eV off (root mean square), where 0.5 was allowed and predicting no change gives 0.70. A change of insulator was 0.69 eV off for electrons, against 0.64, and 0.87 for holes, against 0.92. Without silica, both were about twice as far off as predicting no change. Against internal photoemission, the conduction edges of insulators other than silica lay 0.5 eV too low on silicon, on average, and 0.5 eV too high on germanium. Barriers for holes were 0.7 eV too high on average, and Al₂O₃'s and HfO₂'s on silicon 0.9 to 2.3 eV too high. Nine of the alloy channels weren't compared, SiGe among them. The channel's gap, which the barrier for electrons subtracts, is unchecked, as are the density, the permittivity and the bonds.", "properties": {}}, "caveats": ["The potential feels no long-range field, and it sets where the ions near the interface end up, and so the interface's dipole. Melting eight pairs again in r²SCAN moved their mean barriers by up to 0.7 eV, and the standard errors leave that out.", "A stack has a gap if r²SCAN gives it over 0.3 eV at its one k-point. The others are averaged in, and the mean is unsound if they are the majority.", "By our own rule, a cell is partly crystallised if its cations' strongest Bragg peak is over half a perfect crystal's. Glassy ones have 0.15 to 0.4 of it, and some lie between.", "The hybrid's gaps of these glasses can miss those of real films by about 2 eV either way. Silica's is 9.9 eV against a measured 8.9 (Afanas'ev and Stesmans, 2000)."], "this_stack": {"electron_barrier_ev": 2.437, "hole_barrier_ev": 0.965, "r2scan_gap_at_one_k_point_ev": 0.887}, "mean_of_all_stacks": {"electron_barrier_ev": 2.413, "hole_barrier_ev": 0.99, "percent_with_a_gap": 70.0}, "partly_crystallised": false, "strongest_bragg_peak_of_the_cations": 0.132, "mean_atom_of_the_channel_faces": {"bonds_to_insulator_anions": 1.812, "bonds_to_insulator_cations": 0.438, "bonds_along_the_face": 0.0, "share_with_under_four_bonds": 0.312}, "largest_force_left_ev_angstrom": 0.147, "quench_ps": 13.8, "structure_from_learned_potential": {"lattice_angstrom": [[12.219, 0.0, 0.0], [0.0, 12.219, 0.0], [0.0, 0.0, 35.24]], "sites_fractional": [["In", 0.0097, 0.0622, 0.4404], ["In", 0.2646, 0.2763, 0.4513], ["In", 0.0148, 0.5451, 0.4134], ["In", 0.2247, 0.7545, 0.4351], ["In", 0.4925, 0.9766, 0.4289], ["In", 0.7565, 0.2541, 0.4194], ["In", 0.4749, 0.5855, 0.452], ["In", 0.7854, 0.76, 0.4478], ["As", 0.1328, 0.3775, 0.3939], ["As", 0.3749, 0.1374, 0.3989], ["As", 0.1172, 0.9034, 0.3958], ["As", 0.3696, 0.6513, 0.392], ["As", 0.6142, 0.3926, 0.3931], ["As", 0.8807, 0.12, 0.3846], ["As", 0.6469, 0.8717, 0.3934], ["As", 0.8562, 0.6497, 0.3857], ["In", 0.0072, 0.2562, 0.346], ["In", 0.2531, 0.0072, 0.3496], ["In", 0.0074, 0.7669, 0.3476], ["In", 0.256, 0.5052, 0.3477], ["In", 0.5019, 0.2537, 0.3497], ["In", 0.7479, 0.9958, 0.3448], ["In", 0.5112, 0.7601, 0.3475], ["In", 0.7463, 0.5002, 0.3467], ["As", 0.125, 0.125, 0.3034], ["As", 0.375, 0.375, 0.3034], ["As", 0.125, 0.625, 0.3034], ["As", 0.375, 0.875, 0.3034], ["As", 0.625, 0.125, 0.3034], ["As", 0.875, 0.375, 0.3034], ["As", 0.625, 0.625, 0.3034], ["As", 0.875, 0.875, 0.3034], ["In", 0.0, 0.0, 0.26], ["In", 0.25, 0.25, 0.26], ["In", 0.0, 0.5, 0.26], ["In", 0.25, 0.75, 0.26], ["In", 0.5, 0.0, 0.26], ["In", 0.75, 0.25, 0.26], ["In", 0.5, 0.5, 0.26], ["In", 0.75, 0.75, 0.26], ["As", 0.125, 0.375, 0.2167], ["As", 0.375, 0.125, 0.2167], ["As", 0.125, 0.875, 0.2167], ["As", 0.375, 0.625, 0.2167], ["As", 0.625, 0.375, 0.2167], ["As", 0.875, 0.125, 0.2167], ["As", 0.625, 0.875, 0.2167], ["As", 0.875, 0.625, 0.2167], ["In", 0.0, 0.25, 0.1734], ["In", 0.25, 0.0, 0.1734], ["In", 0.0, 0.75, 0.1734], ["In", 0.25, 0.5, 0.1734], ["In", 0.5, 0.25, 0.1734], ["In", 0.75, 0.0, 0.1734], ["In", 0.5, 0.75, 0.1734], ["In", 0.75, 0.5, 0.1734], ["As", 0.125, 0.125, 0.13], ["As", 0.375, 0.375, 0.13], ["As", 0.125, 0.625, 0.13], ["As", 0.375, 0.875, 0.13], ["As", 0.625, 0.125, 0.13], ["As", 0.875, 0.375, 0.13], ["As", 0.625, 0.625, 0.13], ["As", 0.875, 0.875, 0.13], ["In", 0.001, 0.9987, 0.0855], ["In", 0.2563, 0.2449, 0.0866], ["In", 0.9953, 0.5037, 0.0861], ["In", 0.2601, 0.74, 0.0875], ["In", 0.5043, 0.9961, 0.0866], ["In", 0.7538, 0.2518, 0.084], ["In", 0.5036, 0.4951, 0.0844], ["In", 0.7485, 0.7551, 0.0848], ["As", 0.1332, 0.3833, 0.0469], ["As", 0.3757, 0.1122, 0.0433], ["As", 0.1365, 0.8663, 0.0453], ["As", 0.3831, 0.6232, 0.0399], ["As", 0.6409, 0.3883, 0.0382], ["As", 0.8688, 0.1133, 0.0384], ["As", 0.6284, 0.8808, 0.0391], ["As", 0.8719, 0.6315, 0.0413], ["In", 0.0318, 0.2254, 0.012], ["In", 0.2954, 0.9301, 0.9999], ["In", 0.0196, 0.738, 0.0002], ["In", 0.2374, 0.5199, 0.9971], ["In", 0.533, 0.2233, 0.0082], ["In", 0.688, 0.0502, 0.9908], ["In", 0.5242, 0.7383, 0.9943], ["In", 0.7435, 0.5413, 0.9871], ["N", 0.557, 0.4054, 0.7549], ["Al", 0.8874, 0.6417, 0.5531], ["Al", 0.0926, 0.3193, 0.7977], ["N", 0.887, 0.9315, 0.892], ["N", 0.9584, 0.7134, 0.6765], ["Al", 0.9404, 0.2353, 0.6475], ["Al", 0.0179, 0.7069, 0.8503], ["N", 0.8803, 0.496, 0.5683], ["N", 0.9135, 0.8237, 0.4819], ["Al", 0.0597, 0.4548, 0.8665], ["N", 0.4225, 0.4595, 0.5623], ["N", 0.8463, 0.1533, 0.6758], ["Al", 0.7575, 0.3136, 0.4982], ["N", 0.6421, 0.6713, 0.4704], ["Al", 0.1807, 0.1013, 0.9349], ["Al", 0.3625, 0.7347, 0.9166], ["Al", 0.0658, 0.9958, 0.5896], ["N", 0.9543, 0.5222, 0.7405], ["Al", 0.3364, 0.395, 0.6028], ["N", 0.5921, 0.0508, 0.5407], ["N", 0.34, 0.678, 0.6646], ["Al", 0.1335, 0.7277, 0.762], ["Al", 0.1572, 0.4037, 0.5312], ["Al", 0.0922, 0.5637, 0.4969], ["N", 0.4602, 0.82, 0.8091], ["Al", 0.1107, 0.9552, 0.7245], ["N", 0.3023, 0.0353, 0.9525], ["Al", 0.2479, 0.8777, 0.6416], ["N", 0.6226, 0.2456, 0.8706], ["N", 0.8614, 0.3427, 0.6262], ["Al", 0.4838, 0.8141, 0.8607], ["Al", 0.1611, 0.0734, 0.8028], ["Al", 0.1145, 0.1943, 0.7259], ["Al", 0.6755, 0.3773, 0.7228], ["N", 0.2458, 0.9615, 0.8173], ["N", 0.2684, 0.3184, 0.5117], ["N", 0.5195, 0.6996, 0.6021], ["Al", 0.4971, 0.5187, 0.7251], ["Al", 0.6286, 0.6944, 0.9102], ["N", 0.492, 0.2514, 0.949], ["N", 0.642, 0.4013, 0.5938], ["N", 0.8985, 0.199, 0.8922], ["N", 0.7674, 0.5704, 0.6358], ["Al", 0.6614, 0.6092, 0.6726], ["Al", 0.2633, 0.4976, 0.8171], ["Al", 0.6678, 0.5785, 0.51], ["Al", 0.1144, 0.6801, 0.9271], ["N", 0.8595, 0.3239, 0.4603], ["N", 0.4288, 0.4202, 0.4673], ["N", 0.2508, 0.4901, 0.6316], ["Al", 0.5474, 0.9365, 0.7963], ["Al", 0.9037, 0.64, 0.6358], ["Al", 0.5443, 0.1548, 0.83], ["N", 0.2108, 0.7921, 0.4952], ["Al", 0.8809, 0.2028, 0.7264], ["N", 0.8025, 0.7273, 0.7485], ["Al", 0.1064, 0.1246, 0.5151], ["N", 0.765, 0.5095, 0.7941], ["Al", 0.5925, 0.1756, 0.9173], ["Al", 0.0463, 0.1386, 0.8654], ["N", 0.9898, 0.4164, 0.8191], ["N", 0.4276, 0.441, 0.8905], ["Al", 0.6926, 0.9522, 0.5606], ["N", 0.8307, 0.2662, 0.5429], ["N", 0.6407, 0.6556, 0.961], ["Al", 0.6885, 0.168, 0.66], ["Al", 0.0633, 0.7577, 0.5728], ["N", 0.5785, 0.0129, 0.8394], ["N", 0.8127, 0.4171, 0.8768], ["N", 0.4458, 0.6558, 0.5117], ["Al", 0.4485, 0.0164, 0.6538], ["N", 0.1881, 0.0753, 0.7502], ["Al", 0.6821, 0.8939, 0.6642], ["N", 0.1547, 0.6206, 0.7204], ["Al", 0.5541, 0.04, 0.734], ["Al", 0.9683, 0.438, 0.6071], ["Al", 0.0321, 0.9029, 0.9114], ["N", 0.11, 0.0326, 0.8973], ["N", 0.4235, 0.9921, 0.7535], ["N", 0.2879, 0.7657, 0.7576], ["Al", 0.5219, 0.3607, 0.8578], ["N", 0.4293, 0.2691, 0.8273], ["N", 0.5836, 0.1618, 0.7751], ["Al", 0.3706, 0.5283, 0.6664], ["Al", 0.282, 0.2779, 0.8545], ["Al", 0.7753, 0.2722, 0.8623], ["Al", 0.9415, 0.3844, 0.5397], ["N", 0.0895, 0.2431, 0.6417], ["N", 0.8188, 0.9169, 0.6939], ["Al", 0.2894, 0.6783, 0.5226], ["Al", 0.5663, 0.3659, 0.4661], ["N", 0.3797, 0.2363, 0.7385], ["Al", 0.5482, 0.7681, 0.4968], ["Al", 0.4924, 0.9399, 0.5279], ["Al", 0.6131, 0.9838, 0.8894], ["Al", 0.9029, 0.3431, 0.9133], ["N", 0.9712, 0.0621, 0.4987], ["N", 0.1555, 0.2126, 0.8312], ["N", 0.5471, 0.6391, 0.7568], ["N", 0.6421, 0.2321, 0.4717], ["N", 0.2498, 0.0793, 0.5314], ["N", 0.077, 0.8955, 0.5482], ["Al", 0.9208, 0.0184, 0.6724], ["Al", 0.3977, 0.3543, 0.9309], ["N", 0.0341, 0.4229, 0.4989], ["N", 0.9724, 0.9396, 0.63], ["Al", 0.9002, 0.1232, 0.543], ["Al", 0.2836, 0.5024, 0.9021], ["N", 0.7232, 0.6381, 0.5535], ["Al", 0.3309, 0.2166, 0.5416], ["N", 0.5923, 0.0386, 0.6796], ["N", 0.0396, 0.1348, 0.5663], ["Al", 0.7855, 0.8029, 0.8717], ["N", 0.0485, 0.6656, 0.8007], ["Al", 0.1743, 0.3144, 0.9357], ["N", 0.2749, 0.4217, 0.9496], ["N", 0.843, 0.9769, 0.5565], ["N", 0.2757, 0.2544, 0.5906], ["Al", 0.9223, 0.14, 0.7946], ["Al", 0.6466, 0.7516, 0.5806], ["N", 0.0938, 0.5928, 0.9736], ["N", 0.0158, 0.8385, 0.7481], ["N", 0.6808, 0.1647, 0.608], ["Al", 0.9382, 0.9274, 0.5182], ["Al", 0.4059, 0.8053, 0.5894], ["Al", 0.167, 0.1005, 0.6573], ["N", 0.6466, 0.4287, 0.5082], ["N", 0.3558, 0.4766, 0.7151], ["Al", 0.7329, 0.5214, 0.8468], ["N", 0.6029, 0.8369, 0.5405], ["N", 0.181, 0.3411, 0.7036], ["N", 0.0127, 0.505, 0.6511], ["N", 0.23, 0.5368, 0.516], ["Al", 0.3534, 0.4478, 0.5119], ["N", 0.8867, 0.7953, 0.8319], ["Al", 0.4454, 0.6098, 0.566], ["Al", 0.0529, 0.8146, 0.6541], ["Al", 0.3132, 0.0323, 0.5816], ["Al", 0.782, 0.4308, 0.6627], ["N", 0.0063, 0.0505, 0.823], ["Al", 0.8564, 0.5512, 0.9019], ["N", 0.5868, 0.4895, 0.8388], ["N", 0.6649, 0.3199, 0.6736], ["N", 0.6392, 0.9121, 0.7545], ["N", 0.0271, 0.6624, 0.5311], ["Al", 0.2448, 0.6445, 0.62], ["N", 0.0074, 0.2335, 0.7607], ["Al", 0.6421, 0.7579, 0.7387], ["Al", 0.7718, 0.9634, 0.7409], ["N", 0.9186, 0.7354, 0.5937], ["Al", 0.7532, 0.2869, 0.592], ["N", 0.8179, 0.2395, 0.8151], ["N", 0.1482, 0.762, 0.6178], ["N", 0.7895, 0.3086, 0.7454], ["Al", 0.6089, 0.5144, 0.7874], ["Al", 0.3373, 0.8966, 0.7833], ["N", 0.7059, 0.0738, 0.9271], ["N", 0.0588, 0.807, 0.9484], ["N", 0.3151, 0.6851, 0.5751], ["N", 0.4356, 0.093, 0.6077], ["Al", 0.2134, 0.4775, 0.7315], ["Al", 0.1202, 0.2431, 0.5907], ["N", 0.5288, 0.531, 0.6692], ["N", 0.1748, 0.4443, 0.78], ["Al", 0.1359, 0.3983, 0.6568], ["Al", 0.4775, 0.2792, 0.7725], ["Al", 0.4789, 0.7394, 0.6542], ["N", 0.4017, 0.8228, 0.9621], ["N", 0.3177, 0.1091, 0.6748], ["Al", 0.0139, 0.4957, 0.9483], ["N", 0.64, 0.8376, 0.8868], ["N", 0.8266, 0.0882, 0.7579], ["Al", 0.7268, 0.1972, 0.7758], ["N", 0.4902, 0.2421, 0.543], ["Al", 0.3983, 0.9413, 0.9275], ["N", 0.2507, 0.6423, 0.9123], ["Al", 0.9214, 0.7562, 0.7837], ["Al", 0.006, 0.3163, 0.464], ["Al", 0.738, 0.5201, 0.5876], ["Al", 0.2559, 0.7307, 0.7052], ["N", 0.0869, 0.6468, 0.4532], ["Al", 0.8559, 0.3781, 0.791], ["Al", 0.5743, 0.1638, 0.5095], ["Al", 0.3398, 0.3268, 0.7018], ["Al", 0.037, 0.5226, 0.7833], ["N", 0.1733, 0.8592, 0.6874], ["N", 0.1982, 0.0073, 0.6157], ["N", 0.3773, 0.5852, 0.8174], ["N", 0.4943, 0.0522, 0.9131], ["N", 0.4873, 0.6821, 0.8898], ["Al", 0.3616, 0.2019, 0.6332], ["N", 0.3518, 0.8627, 0.8863], ["N", 0.4793, 0.8949, 0.4783], ["N", 0.7555, 0.6456, 0.8819], ["Al", 0.815, 0.569, 0.7471], ["Al", 0.0205, 0.5833, 0.6987], ["Al", 0.3891, 0.1441, 0.9323], ["N", 0.0668, 0.3737, 0.5724], ["Al", 0.841, 0.0667, 0.9067], ["Al", 0.2294, 0.9158, 0.5267], ["N", 0.7093, 0.872, 0.6106], ["N", 0.2854, 0.2324, 0.9069], ["N", 0.6159, 0.7591, 0.6832], ["N", 0.1064, 0.2011, 0.466], ["N", 0.867, 0.4708, 0.9489], ["Al", 0.2201, 0.908, 0.8635], ["Al", 0.0483, 0.7574, 0.4894], ["Al", 0.5551, 0.141, 0.582], ["N", 0.0543, 0.0721, 0.6933], ["N", 0.3636, 0.9103, 0.5552], ["N", 0.7325, 0.5143, 0.7073], ["N", 0.1189, 0.2032, 0.9645], ["Al", 0.4158, 0.6929, 0.7838], ["Al", 0.3309, 0.0989, 0.7321], ["N", 0.0874, 0.8314, 0.8671], ["Al", 0.9689, 0.9184, 0.8449], ["N", 0.4044, 0.8751, 0.6388], ["Al", 0.8961, 0.7952, 0.7131], ["N", 0.2136, 0.4326, 0.8607], ["Al", 0.5507, 0.3825, 0.5521], ["N", 0.0069, 0.596, 0.8894], ["Al", 0.4674, 0.5634, 0.8593], ["N", 0.4159, 0.3375, 0.6469], ["Al", 0.8609, 0.8791, 0.6005], ["N", 0.0499, 0.3827, 0.9149], ["Al", 0.5599, 0.3922, 0.6448]]}, "structure_after_r2scan": {"lattice_angstrom": [[12.219, 0.0, 0.0], [0.0, 12.219, 0.0], [0.0, 0.0, 35.24]], "sites_fractional": [["In", 0.0025, 0.0441, 0.4401], ["In", 0.2556, 0.2586, 0.4509], ["In", 0.0079, 0.5275, 0.4136], ["In", 0.2189, 0.7378, 0.4352], ["In", 0.4866, 0.9642, 0.4299], ["In", 0.7487, 0.2405, 0.4185], ["In", 0.4714, 0.5665, 0.451], ["In", 0.7789, 0.7442, 0.4479], ["As", 0.1332, 0.3669, 0.3928], ["As", 0.3713, 0.1267, 0.3993], ["As", 0.1149, 0.8921, 0.3961], ["As", 0.3674, 0.6417, 0.392], ["As", 0.61, 0.3854, 0.3931], ["As", 0.8781, 0.1107, 0.3839], ["As", 0.6437, 0.8649, 0.3939], ["As", 0.8538, 0.639, 0.3858], ["In", 0.0028, 0.2513, 0.3463], ["In", 0.2488, 0.0019, 0.3501], ["In", 0.0024, 0.7599, 0.3483], ["In", 0.2528, 0.5009, 0.348], ["In", 0.4969, 0.2479, 0.3503], ["In", 0.7422, 0.9902, 0.3448], ["In", 0.5072, 0.7556, 0.3481], ["In", 0.7415, 0.4941, 0.3468], ["As", 0.125, 0.125, 0.3034], ["As", 0.375, 0.375, 0.3034], ["As", 0.125, 0.625, 0.3034], ["As", 0.375, 0.875, 0.3034], ["As", 0.625, 0.125, 0.3034], ["As", 0.875, 0.375, 0.3034], ["As", 0.625, 0.625, 0.3034], ["As", 0.875, 0.875, 0.3034], ["In", 0.0, 0.0, 0.26], ["In", 0.25, 0.25, 0.26], ["In", 0.0, 0.5, 0.26], ["In", 0.25, 0.75, 0.26], ["In", 0.5, 0.0, 0.26], ["In", 0.75, 0.25, 0.26], ["In", 0.5, 0.5, 0.26], ["In", 0.75, 0.75, 0.26], ["As", 0.125, 0.375, 0.2167], ["As", 0.375, 0.125, 0.2167], ["As", 0.125, 0.875, 0.2167], ["As", 0.375, 0.625, 0.2167], ["As", 0.625, 0.375, 0.2167], ["As", 0.875, 0.125, 0.2167], ["As", 0.625, 0.875, 0.2167], ["As", 0.875, 0.625, 0.2167], ["In", 0.0, 0.25, 0.1734], ["In", 0.25, 0.0, 0.1734], ["In", 0.0, 0.75, 0.1734], ["In", 0.25, 0.5, 0.1734], ["In", 0.5, 0.25, 0.1734], ["In", 0.75, 0.0, 0.1734], ["In", 0.5, 0.75, 0.1734], ["In", 0.75, 0.5, 0.1734], ["As", 0.125, 0.125, 0.13], ["As", 0.375, 0.375, 0.13], ["As", 0.125, 0.625, 0.13], ["As", 0.375, 0.875, 0.13], ["As", 0.625, 0.125, 0.13], ["As", 0.875, 0.375, 0.13], ["As", 0.625, 0.625, 0.13], ["As", 0.875, 0.875, 0.13], ["In", 0.0032, 0.9955, 0.0865], ["In", 0.2564, 0.2467, 0.0868], ["In", 0.9944, 0.5034, 0.0855], ["In", 0.2621, 0.7378, 0.0871], ["In", 0.493, 0.0073, 0.0851], ["In", 0.7507, 0.251, 0.0852], ["In", 0.5041, 0.4938, 0.0849], ["In", 0.7473, 0.7556, 0.0844], ["As", 0.1275, 0.3776, 0.0458], ["As", 0.3562, 0.1116, 0.04], ["As", 0.1335, 0.8601, 0.046], ["As", 0.3772, 0.6118, 0.0393], ["As", 0.6408, 0.3853, 0.0373], ["As", 0.8706, 0.1121, 0.0406], ["As", 0.6141, 0.8744, 0.0384], ["As", 0.8638, 0.6252, 0.0401], ["In", 0.0341, 0.2161, 0.0097], ["In", 0.243, 0.8699, 0.9825], ["In", 0.0222, 0.7211, 0.0016], ["In", 0.232, 0.5052, 0.9944], ["In", 0.4962, 0.2478, 0.0117], ["In", 0.7244, 0.0094, 0.9942], ["In", 0.5156, 0.7202, 0.9928], ["In", 0.7432, 0.5304, 0.9843], ["N", 0.5521, 0.3817, 0.7537], ["Al", 0.8804, 0.6195, 0.553], ["Al", 0.0858, 0.2948, 0.7969], ["N", 0.8875, 0.9148, 0.8959], ["N", 0.9511, 0.6898, 0.6761], ["Al", 0.9341, 0.2118, 0.6465], ["Al", 0.0128, 0.6849, 0.8507], ["N", 0.8731, 0.4743, 0.5682], ["N", 0.9092, 0.8071, 0.4805], ["Al", 0.0558, 0.4303, 0.8653], ["N", 0.4151, 0.4387, 0.5616], ["N", 0.8403, 0.1297, 0.675], ["Al", 0.7504, 0.2946, 0.4979], ["N", 0.6363, 0.6522, 0.4696], ["Al", 0.1868, 0.0851, 0.9316], ["Al", 0.3607, 0.71, 0.9129], ["Al", 0.0586, 0.9744, 0.5891], ["N", 0.948, 0.4996, 0.7406], ["Al", 0.3307, 0.3735, 0.6026], ["N", 0.5869, 0.0305, 0.5401], ["N", 0.3334, 0.6559, 0.6637], ["Al", 0.1261, 0.7031, 0.761], ["Al", 0.1503, 0.3836, 0.5305], ["Al", 0.0855, 0.5443, 0.4965], ["N", 0.4496, 0.7933, 0.8056], ["Al", 0.1046, 0.9315, 0.7237], ["N", 0.3013, 0.0087, 0.9513], ["Al", 0.24, 0.8565, 0.6409], ["N", 0.6191, 0.2149, 0.8719], ["N", 0.8553, 0.3201, 0.6259], ["Al", 0.4719, 0.7878, 0.8564], ["Al", 0.154, 0.048, 0.802], ["Al", 0.1082, 0.1711, 0.7256], ["Al", 0.6713, 0.3543, 0.7222], ["N", 0.2336, 0.9314, 0.8154], ["N", 0.2617, 0.2985, 0.5109], ["N", 0.5117, 0.6793, 0.601], ["Al", 0.4915, 0.4942, 0.724], ["Al", 0.6218, 0.674, 0.9078], ["N", 0.4894, 0.2291, 0.9509], ["N", 0.635, 0.3797, 0.5933], ["N", 0.8983, 0.1789, 0.8912], ["N", 0.7601, 0.548, 0.6353], ["Al", 0.654, 0.586, 0.6722], ["Al", 0.2585, 0.4703, 0.8158], ["Al", 0.6612, 0.5586, 0.5094], ["Al", 0.1195, 0.6705, 0.9252], ["N", 0.851, 0.3099, 0.4597], ["N", 0.4222, 0.403, 0.4665], ["N", 0.2453, 0.4686, 0.6311], ["Al", 0.5296, 0.913, 0.7918], ["Al", 0.8962, 0.6173, 0.6353], ["Al", 0.5372, 0.1322, 0.8283], ["N", 0.204, 0.7724, 0.495], ["Al", 0.8747, 0.178, 0.7258], ["N", 0.7963, 0.7058, 0.7489], ["Al", 0.0997, 0.1046, 0.5149], ["N", 0.7597, 0.4862, 0.7935], ["Al", 0.5985, 0.1513, 0.9214], ["Al", 0.0415, 0.1176, 0.8643], ["N", 0.9839, 0.3929, 0.8188], ["N", 0.4248, 0.4169, 0.89], ["Al", 0.6863, 0.9313, 0.5604], ["N", 0.8239, 0.2456, 0.5422], ["N", 0.6335, 0.6406, 0.9592], ["Al", 0.6825, 0.1465, 0.6593], ["Al", 0.0558, 0.7369, 0.5722], ["N", 0.5528, 0.9876, 0.8357], ["N", 0.806, 0.3937, 0.8768], ["N", 0.4396, 0.6352, 0.5108], ["Al", 0.4412, 0.9941, 0.6529], ["N", 0.1823, 0.0518, 0.7495], ["Al", 0.6754, 0.8711, 0.6637], ["N", 0.1478, 0.5956, 0.7194], ["Al", 0.5471, 0.0194, 0.7325], ["Al", 0.9619, 0.4157, 0.6067], ["Al", 0.0365, 0.8892, 0.9128], ["N", 0.1148, 0.0127, 0.8949], ["N", 0.4169, 0.9684, 0.7527], ["N", 0.2794, 0.7397, 0.7558], ["Al", 0.5191, 0.3339, 0.8579], ["N", 0.4255, 0.2461, 0.8267], ["N", 0.5785, 0.1392, 0.7742], ["Al", 0.3636, 0.5075, 0.6662], ["Al", 0.2782, 0.2527, 0.8537], ["Al", 0.7713, 0.2482, 0.862], ["Al", 0.9346, 0.3643, 0.5394], ["N", 0.0829, 0.2211, 0.6412], ["N", 0.8122, 0.8935, 0.6934], ["Al", 0.2826, 0.6577, 0.5219], ["Al", 0.5583, 0.3468, 0.4667], ["N", 0.3788, 0.2111, 0.7363], ["Al", 0.5417, 0.7484, 0.4963], ["Al", 0.4864, 0.9195, 0.5276], ["Al", 0.5905, 0.9561, 0.8826], ["Al", 0.8994, 0.3229, 0.9132], ["N", 0.9641, 0.0433, 0.4984], ["N", 0.151, 0.1887, 0.8306], ["N", 0.5409, 0.6142, 0.7558], ["N", 0.6346, 0.2131, 0.4709], ["N", 0.2434, 0.0587, 0.5305], ["N", 0.0701, 0.8748, 0.5475], ["Al", 0.9149, 0.9948, 0.672], ["Al", 0.3914, 0.3267, 0.929], ["N", 0.0272, 0.4036, 0.4985], ["N", 0.9658, 0.9171, 0.6294], ["Al", 0.893, 0.1025, 0.543], ["Al", 0.2815, 0.4785, 0.9006], ["N", 0.7166, 0.617, 0.5529], ["Al", 0.3242, 0.1968, 0.5411], ["N", 0.5856, 0.0156, 0.6785], ["N", 0.0326, 0.1141, 0.566], ["Al", 0.7794, 0.7783, 0.8706], ["N", 0.0426, 0.6434, 0.8009], ["Al", 0.1693, 0.2953, 0.935], ["N", 0.2724, 0.3998, 0.9488], ["N", 0.8366, 0.9558, 0.5561], ["N", 0.2691, 0.2337, 0.5899], ["Al", 0.9156, 0.116, 0.7943], ["Al", 0.639, 0.7308, 0.5798], ["N", 0.0901, 0.5832, 0.9706], ["N", 0.0096, 0.8148, 0.7475], ["N", 0.6744, 0.1437, 0.6071], ["Al", 0.9321, 0.9078, 0.5179], ["Al", 0.3978, 0.784, 0.5887], ["Al", 0.1603, 0.0781, 0.6566], ["N", 0.639, 0.409, 0.508], ["N", 0.3493, 0.4541, 0.7146], ["Al", 0.7267, 0.4952, 0.8456], ["N", 0.5978, 0.8169, 0.5394], ["N", 0.1762, 0.3166, 0.7031], ["N", 0.0073, 0.4825, 0.6505], ["N", 0.223, 0.5165, 0.5151], ["Al", 0.3465, 0.4284, 0.5113], ["N", 0.8839, 0.7766, 0.8327], ["Al", 0.4377, 0.589, 0.5654], ["Al", 0.0454, 0.7909, 0.6535], ["Al", 0.307, 0.0104, 0.581], ["Al", 0.7765, 0.4086, 0.6622], ["N", 0.9998, 0.0269, 0.8231], ["Al", 0.847, 0.5284, 0.9006], ["N", 0.5821, 0.4613, 0.8377], ["N", 0.6596, 0.2977, 0.6729], ["N", 0.631, 0.8895, 0.7531], ["N", 0.018, 0.6423, 0.5302], ["Al", 0.2387, 0.623, 0.6193], ["N", 0.0015, 0.2093, 0.7605], ["Al", 0.6347, 0.7347, 0.738], ["Al", 0.7643, 0.9397, 0.7404], ["N", 0.9115, 0.7135, 0.5933], ["Al", 0.7463, 0.2663, 0.5915], ["N", 0.8115, 0.2166, 0.8145], ["N", 0.1413, 0.7399, 0.6169], ["N", 0.7845, 0.2848, 0.7445], ["Al", 0.6034, 0.4899, 0.7862], ["Al", 0.3259, 0.87, 0.7812], ["N", 0.7237, 0.0816, 0.9408], ["N", 0.0905, 0.805, 0.9517], ["N", 0.3078, 0.6639, 0.5742], ["N", 0.429, 0.0715, 0.6067], ["Al", 0.2069, 0.4535, 0.7308], ["Al", 0.1139, 0.2226, 0.5902], ["N", 0.5216, 0.5071, 0.6686], ["N", 0.1679, 0.4202, 0.7793], ["Al", 0.1305, 0.3761, 0.6565], ["Al", 0.4737, 0.2563, 0.7708], ["Al", 0.4718, 0.7183, 0.6534], ["N", 0.3913, 0.7911, 0.9585], ["N", 0.3107, 0.0841, 0.6736], ["Al", 0.0114, 0.4894, 0.9423], ["N", 0.6372, 0.8178, 0.8848], ["N", 0.8206, 0.0638, 0.7574], ["Al", 0.7215, 0.1742, 0.7749], ["N", 0.4838, 0.2216, 0.542], ["Al", 0.3998, 0.9155, 0.9271], ["N", 0.2486, 0.6186, 0.9095], ["Al", 0.9166, 0.7358, 0.7838], ["Al", 0.9964, 0.2967, 0.4643], ["Al", 0.7304, 0.4988, 0.5872], ["Al", 0.2473, 0.7061, 0.7038], ["N", 0.0824, 0.6287, 0.4529], ["Al", 0.85, 0.3546, 0.7899], ["Al", 0.5684, 0.1427, 0.5088], ["Al", 0.335, 0.3044, 0.7009], ["Al", 0.031, 0.4998, 0.7832], ["N", 0.1657, 0.8356, 0.6864], ["N", 0.1914, 0.9857, 0.6147], ["N", 0.3712, 0.5586, 0.8159], ["N", 0.5038, 0.0261, 0.9172], ["N", 0.4839, 0.6587, 0.8859], ["Al", 0.3541, 0.1791, 0.6324], ["N", 0.3503, 0.8431, 0.8845], ["N", 0.4723, 0.8752, 0.4778], ["N", 0.7483, 0.6232, 0.8802], ["Al", 0.8089, 0.5469, 0.7467], ["Al", 0.0133, 0.5595, 0.6983], ["Al", 0.3927, 0.1175, 0.9346], ["N", 0.0603, 0.3527, 0.5717], ["Al", 0.8415, 0.052, 0.9109], ["Al", 0.2228, 0.8956, 0.5262], ["N", 0.7023, 0.8508, 0.6097], ["N", 0.2875, 0.2077, 0.9074], ["N", 0.6088, 0.7359, 0.6823], ["N", 0.098, 0.1831, 0.4653], ["N", 0.8652, 0.4559, 0.9478], ["Al", 0.2149, 0.8883, 0.8631], ["Al", 0.041, 0.7377, 0.4889], ["Al", 0.5483, 0.1204, 0.5813], ["N", 0.0483, 0.0488, 0.6925], ["N", 0.3574, 0.8891, 0.5544], ["N", 0.7276, 0.4917, 0.7066], ["N", 0.1184, 0.1804, 0.9628], ["Al", 0.4073, 0.6653, 0.7815], ["Al", 0.3246, 0.0755, 0.7308], ["N", 0.0831, 0.8064, 0.8702], ["Al", 0.9643, 0.8982, 0.8472], ["N", 0.3963, 0.8533, 0.6377], ["Al", 0.8896, 0.7719, 0.7129], ["N", 0.21, 0.4069, 0.8599], ["Al", 0.5437, 0.3623, 0.5519], ["N", 0.0006, 0.5745, 0.8901], ["Al", 0.4629, 0.5366, 0.857], ["N", 0.4094, 0.3131, 0.6464], ["Al", 0.8538, 0.857, 0.6], ["N", 0.0462, 0.3635, 0.9143], ["Al", 0.5531, 0.3688, 0.6446]]}, "definitions": "The barrier for holes is the channel's valence edge less the insulator's, and that for electrons is the insulator's conduction edge less the channel's. By our own rule, the glass's valence edge passes over one filled level for every 20 anions, which in oxides usually puts it 0.2 to 0.7 eV under the highest, and with nitrogen can put it further. Its conduction edge passes over up to as many empty levels that are spread over fewer than ten atoms.", "run_times": ["r²SCAN and HSE06 on the channel's crystal in our DFT code (8 atoms): 52 s on 16 vCPUs (AMD EPYC).", "melt, quench and vibrations of the glass with PET-MAD, 6 runs (142 atoms): 3,089 to 3,964 s each on 4 vCPUs (AMD EPYC).", "r²SCAN relaxation of the glass in our DFT code, 6 runs (142 atoms): 77 to 174 s each on 16 vCPUs (AMD EPYC, Intel Xeon).", "levels of the glass in our DFT code, once with HSE06 and twice with dielectric-dependent PBE0, 6 runs (142 atoms): 147 to 551 s each on 16 vCPUs (AMD EPYC, Intel Xeon).", "melt and quench of the insulator on the channel with PET-MAD, 10 runs (314 atoms): 1,014 to 2,041 s each on 16 vCPUs (AMD EPYC, Intel Xeon).", "r²SCAN relaxation of the stack in our DFT code, 10 runs (314 atoms): 336 to 679 s each on 16 vCPUs (AMD EPYC, Intel Xeon)."]}